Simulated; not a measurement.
{"formula": "Ti2Ga", "space_group": "P6_3/mmc", "property": "relaxed structure and ground state", "method": {"name": "PBE+D3", "program": "dft", "in_general": "The crystal is relaxed with density functional theory in a plane-wave PAW code, using PBE+D3, with spin. That is PBE, a GGA functional, with the D3(BJ) correction for dispersion forces. DFT starts from a learned potential's guess (PET-MAD or PET-OMat) where that lies near the starting structure, and from the starting structure too where the guess goes far. A few collinear magnetic orders are tried wherever a moment survives, and the relaxation keeps the starting symmetry unless such an order lowers it. All this is at 0 K, for perfectly ordered crystals, without zero-point energy, spin–orbit coupling or a Hubbard U."}, "values": {"volume_Å3_per_atom": 15.47, "density_g_per_cm3": 5.92, "formation_energy_eV_per_atom": -0.436, "band_gap_eV": 0.0, "magnetic_order": "none"}, "structure": {"cell": {"a": 4.465, "c": 5.374}, "sites": [["Ti", "2a", 0, 0, 0], ["Ti", "2c", "1/3", "2/3", 0.25], ["Ga", "2d", "1/3", "2/3", 0.75]], "relaxed_in": "PBE+D3", "starting_structure": "a measured one from the Crystallography Open Database", "before_relaxation": {"space_group": "P6_3/mmc", "cell": {"a": 4.51, "c": 5.5}, "sites": [["Ti", "2a", 0, 0, 0], ["Ti", "2c", "1/3", "2/3", 0.25], ["Ga", "2d", "1/3", "2/3", 0.75]]}}, "measured": ["Measured at an unlisted temperature: a = 4.510 Å and c = 5.500 Å (Poroshkovaya Metallurgiya, page 90, 1983; COD 1522382). The relaxed volume is 4.2% smaller."], "notes_on_the_results": {"notes": ["Relaxed Ti₂Ga: space group P6_3/mmc, 6 atoms in the primitive cell, 15.47 Å³ per atom, 5.92 g/cm³", "Neighbours: Ti1 has 8 Ti (2 at 2.69 and 6 at 2.91 Å) and 6 Ga at 2.91 Å. Ti2 has 5 Ga (3 at 2.58 and 2 at 2.69 Å) and 6 Ti at 2.91 Å. Ga has 11 Ti (3 at 2.58, 2 at 2.69 and 6 at 2.91 Å). The shortest Ga–Ga distance is 3.72 Å.", "Formation energy: −0.436 eV per atom, from ω-Ti (space group P6/mmm; PBE+D3 puts this form 15 meV per atom lower than hcp Ti) and α-Ga (space group Cmce).", "Magnetism: no moments. No lower state came from starting with parallel or opposed spins.", "Band gap (PBE+D3): none, so it is a metal. The density of states at the Fermi level, averaged over about 0.1 eV, is 1.22 per eV per atom."]}, "run_times": {"this_calculation": ["PBE+D3 single point, 17 runs: from 5 s (6 atoms, 5×5×5 k-mesh, spin-polarised) to 63 s (12 atoms, 256 k-points, spin-polarised, light settings) on 4 vCPUs, summing to 4.5 min.", "PBE+D3 relaxation (6 atoms, 448 k-points, 5 steps): 7 s on 4 vCPUs (AMD EPYC).", "PBE+D3 single point with band energies (6 atoms, 648 k-points, bands at 201 k-points): 22 s on 4 vCPUs (AMD EPYC).", "s-dftd3, D3 dispersion energies at several volumes (6 atoms): 1 s on 4 vCPUs (Intel Xeon).", "Together these used 20 vCPU-minutes."]}}